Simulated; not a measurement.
{"formula": "MgTi2In2", "space_group": "P4/mbm", "property": "relaxed structure and formation energy", "method": {"name": "r²SCAN", "program": "dft", "known_error": "On alloys and other crystals with few anions or none in our tests, it missed measured formation enthalpies by 0.05 eV per atom and volumes by 1.5% on average. Its competing phases and elements may have used any of our builds. Put on one zero, their energies agreed within 0.13 meV per atom in nine of ten, but about one magnetic run in fifty ended in another state."}, "notes": ["A learned potential took the relaxation's first steps, and DFT finished it. No distortion of lower symmetry was looked for, except any that an order of spins or orbitals brings, so the crystal may be unstable against one.", "The hull is built from a list of measured and predicted phases of these elements, in the same method. Most of those were relaxed by a learned potential and then loosely by DFT, which in a few left the potential's cell as it was.", "In our tests the cohesive energies of 22 transition metals missed by 0.4 eV per atom on average, and a compound carries its elements' errors in proportion.", "The states at the Fermi level are averaged over about 0.1 eV.", "The formation energy is relative to hcp Mg, ω-Ti (lower in r²SCAN than its usual form) and tetragonal In.", "Our list of phases has no other structure of this formula, so none was compared.", "r²SCAN can give a metal moments that are too large, or that the real one lacks, and can choose the wrong order."], "caution": "Some of these results are doubtful; see the notes after them.", "values": {"formation_energy_eV_per_atom": -0.049, "energy_above_hull_meV_per_atom": 167, "cohesive_energy_eV_per_atom": 3.22, "band_gap_eV": 0.0, "states_at_fermi_level_per_eV_per_atom": 0.57, "unenhanced_sommerfeld_coefficient_mJ_per_K2_per_mol_of_atoms": 1.34, "density_g_per_cm3": 5.58, "volume_Å3_per_atom": 20.81, "magnetic_order": "antiferromagnetic", "kind_of_order_is_decided_in_this_method": true, "net_moment_μB_per_formula_unit": 0.0, "dimensions_of_bonding": 3, "is_polar": false, "nearest_neighbours_Å": {"Ti–In": 2.79, "Mg–In": 3.0}, "neighbours": {"Mg": "4 In at 3.00 Å, 8 Ti at 3.36 Å and 2 Mg at 3.51 Å", "Ti": "6 In (2 at 2.79 and 4 at 2.92 Å) and 4 Mg at 3.36 Å", "In": "6 Ti (2 at 2.79 and 4 at 2.92 Å), 1 In at 2.91 Å and 2 Mg at 3.00 Å"}, "shortest_distances_of_other_pairs_Å": {"Ti–Ti": 3.51}, "lowest_mixture_of_other_formulas": [{"formula": "TiIn", "space_group": "P4/mmm", "share_of_atoms": 0.533, "formation_energy_eV_per_atom": -0.263, "structure_is_from": "the Materials Project"}, {"formula": "Mg3In", "space_group": "Pm-3m", "share_of_atoms": 0.267, "formation_energy_eV_per_atom": -0.111, "structure_is_from": "the Materials Project"}, {"formula": "Ti2In", "space_group": "I4/mmm", "share_of_atoms": 0.2, "formation_energy_eV_per_atom": -0.227, "structure_is_from": "OQMD"}], "energy_above_that_mixture_meV_per_atom": 167}, "structure": {"cell": {"a": 7.701, "c": 3.509}, "sites": [["Mg", "2a", 0, 0, 0], ["Ti", "4h", 0.1674, 0.6674, 0.5], ["In", "4g", 0.3664, 0.8664, 0]], "relaxed_in": "r²SCAN", "before_relaxation": {"source": "a guess, made by putting other elements into a structure that a learned potential had relaxed, and scaling its cell", "space_group": "P4/mbm", "cell": {"a": 7.12, "c": 3.908}, "sites": [["Mg", "2a", 0, 0, 0], ["Ti", "4h", 0.1764, 0.6764, 0.5], ["In", "4g", 0.3754, 0.8754, 0]]}}, "notes_on_the_results": {"notes": ["The crystal's relaxation moved far from the starting structure."]}, "run_times": {"relaxation_and_ground_state": ["The learned potential PET-MAD, first guess at the structure, which DFT may not use (10 atoms): 12 s on 4 vCPUs (AMD EPYC).", "r²SCAN single point, 16 runs (10 atoms): from 9 s (160 k-points, light settings) to 36 s (160 k-points, spin-polarised, light settings) on 4 vCPUs (AMD EPYC), summing to 5.1 min.", "r²SCAN single point, 15 runs (spin-polarised): from 6 s (20 atoms, 96 k-points, light settings) to 22 s (20 atoms, 250 k-points) on 16 vCPUs (AMD EPYC), summing to 2.6 min.", "r²SCAN relaxation, 7 runs (spin-polarised): from 11 s (10 atoms, 192 k-points, 4 steps) to 40 s (10 atoms, 180 k-points, 10 steps) on 16 vCPUs (AMD EPYC), summing to 2.7 min.", "r²SCAN single point with band energies (20 atoms, 250 k-points, bands at 78 k-points, spin-polarised): 37 s on 16 vCPUs (AMD EPYC).", "Together these used 1.9 vCPU-hours."]}}